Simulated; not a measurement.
{"formula": "ThCo", "space_group": "Cmcm", "property": "electron–phonon coupling and superconductivity", "method": {"name": "Harmonic phonons and their coupling to the electrons by linear response in PBEsol, with spin–orbit coupling, and then the isotropic Eliashberg equations, with an assumed μ* of 0.13, the conventional value (arXiv:cond-mat/9604124), which we take at the phonons' root mean square energy", "program": "dft", "known_error": "In our tests on 11 heavy superconductors it gave 0.4 to 3.4 times the measured transition temperatures, and typically 0.8 times."}, "notes": ["The mesh of phonons stands for a supercell 11 Å wide. The electrons' smearing of 0.4 eV, with which the phonons were calculated, can hide a weak charge-density wave. For the sums over the Fermi surface, the phonons and their coupling were interpolated onto a much denser mesh.", "Spin fluctuations are left out, and if they are strong here they would lower the transition, or remove it.", "A transition temperature of zero means that none was found down to 0.1 K.", "Our own script gets the gap at 0 K, which is Δ and not 2Δ, from the isotropic transition by Mitrović's fit, the coherence length from that gap, and the penetration depth from λ and the plasma energy, as means over directions for a crystal without defects.", "It's in PBEsol since we don't run r²SCAN's linear response with spin–orbit coupling."], "caution": "Some of these results are doubtful; see the notes after them.", "structure": {"cell": {"a": 3.691, "b": 11.252, "c": 3.933}, "sites": [["Th", "4c", 0, 0.1322, 0.25], ["Co", "4c", 0, 0.4088, 0.25]], "relaxed_in": "r²SCAN", "starting_structure": "a measured one from the Crystallography Open Database"}, "values": {"electron_phonon_coupling_lambda": 0.41, "lambda_by_the_element_that_moves": {"Th": 0.26, "Co": 0.16}, "three_lowest_branches_share_of_lambda_percent": 48, "most_strongly_coupled_share_of_the_zone_that_gives_half_of_lambda_percent": 42, "superconducting_temperature_K": 0.23, "superconducting_temperature_at_other_mu_star_K": {"0.10": 0.52, "0.16": 0}, "superconducting_temperature_anisotropic_K": 0.26, "superconducting_temperature_by_mcmillans_formula_K": 0.27, "superconducting_temperature_by_allen_and_dynes_formula_K": 0.28, "superconducting_gap_meV": 0.035, "london_penetration_depth_nm": 47, "coherence_length_nm": 2200, "sommerfeld_coefficient_with_phonon_enhancement_mJ_per_K2_per_mol_of_formula_units": 4.6, "states_of_both_spins_at_fermi_level_per_eV_per_atom": 0.69, "plasma_energy_eV": 5.0, "root_mean_square_fermi_speed_1e6_m_per_s": 0.52, "coupling_weighted_logarithmic_mean_phonon_energy_meV": 10, "coupling_weighted_root_mean_square_phonon_energy_meV": 13, "lambda_times_mean_square_phonon_energy_meV2": 66, "phonon_energy_below_which_half_of_lambda_lies_meV": 11, "highest_phonon_energy_meV": 23}, "ground_state": {"method": "r²SCAN", "program": "dft", "energy_above_hull_meV_per_atom": 0, "magnetic_order": "none"}, "notes_on_the_results": {"notes": ["The values aren't for the structure given, but for the one to which it relaxes again in PBEsol without spin–orbit coupling, where its volume is 3.5% smaller and its cell's proportions change by 2%.", "The anisotropic transition temperature is from equations that let the gap vary over the Fermi surface, and follow the density of states away from the Fermi level. At a quarter of that temperature, the middle 90% of the states at the Fermi level have gaps of 0.026 to 0.048 meV, a spread of 58% of their mean. With a transition under 1 K, that spread is unsure, and isn't among the values.", "With an eighth of the points on the mesh for the Fermi surface, λ comes out within 1%, and the transition within 0.1 K. The full mesh's density of states is within 3% of the converged one. The phonons' own mesh wasn't refined. The phonons were calculated directly at none of the wavevectors that would double the primitive cell, so an instability there could be missed.", "The remaining notes are on the crystal's structure and ground state.", "Only estimates put some other structures of this formula higher, so one may still be lower. They rest partly on a stored DFT result in the DFT code's r²SCAN, and partly on structures that a learned potential relaxed, and DFT didn't."]}, "run_times": {"this_property": ["PBEsol single point (4 atoms, 120 k-points): 5 s on 4 vCPUs (Intel Xeon).", "PBEsol relaxation (4 atoms, 480 k-points, 5 steps): 18 s on 4 vCPUs (Intel Xeon).", "PBEsol relaxation (4 atoms, 2,700 k-points, 6 steps): 31 s on 16 vCPUs (Intel Xeon).", "PBEsol+SOC DFPT electron–phonon coupling with its ground state, Boltzmann resistivity and Eliashberg equations (4 atoms, 9×9×9 k-mesh, 3×3×3 q-mesh, 22×22×22 fine k- and q-mesh): 82 min on 60 vCPUs (Intel Xeon).", "Together these used 82 vCPU-hours."]}}